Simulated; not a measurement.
{"formula": "C8H5NO8U", "space_group": "C2/c", "property": "effective masses", "method": {"name": "r²SCAN+rVV10 without spin–orbit coupling or phonons, as the bare bands' conductivity masses, averaged over each edge's carriers at 300 K", "program": "The DFT code and BoltzTraP2 26.3.1"}, "notes": ["A carrier's mass is the harmonic mean over directions.", "The distance to the next band is the least at one k-point, among the states within 0.1 eV of the edge.", "A density-of-states mass gives the effective density of states at 300 K, and can lie under the conductivity mass where a band isn't parabolic.", "Values are capped at 50 mₑ. A heavier mass is only rough, and the interpolation's noise can make it far too light.", "In reality an actinide's 5f bands are much changed by spin–orbit coupling and by correlation, which are left out, so the figures for any edge that is made of them are only a rough guide.", "Coordinates of k are in the reciprocal axes of the conventional cell.", "The remaining notes are on the crystal's structure and ground state.", "Where empty 5f levels set the gap, that in r²SCAN+rVV10 can be far narrower than a hybrid functional's, and we haven't tested it against measurement.", "With spin–orbit coupling a gap in r²SCAN+rVV10 is usually too narrow, so it needn't be nearer the real one than the gap without."], "caution": "Some of these results are doubtful; see the notes after them.", "values": {"electron_mass_mₑ": "over 50", "electron_masses_by_direction_mₑ": {"at 14° from [101]": "over 50", "along b": "over 50", "at 4° from [10−1]": "over 50"}, "electron_density_of_states_mass_mₑ": 44, "effective_density_of_conduction_states_at_300_K_per_cm3": 7.4e+21, "conduction_bottom_at": "zone-boundary point k = (0.5, 0.5, 0)", "distance_to_the_next_conduction_band_eV": 0.0, "hole_mass_mₑ": 3.1, "hole_masses_by_direction_mₑ": {"at 2° from [101]": 1.4, "along b": 4.8, "at 8° from [10−1]": 31}, "hole_density_of_states_mass_mₑ": 4.4, "effective_density_of_valence_states_at_300_K_per_cm3": 2.3e+20, "valence_top_at": "Γ", "distance_to_the_next_valence_band_eV": 0.21}, "structure": {"cell": {"a": 10.338, "b": 11.804, "c": 8.694, "beta": 106.49}, "sites": [["N", "4e", 0, 0.0277, 0.25], ["H", "4e", 0, 0.9405, 0.25], ["H", "8f", 0.2068, 0.0292, 0.3532], ["H", "8f", 0.215, 0.2432, 0.3531], ["U", "4e", 0, 0.6258, 0.25], ["C", "4e", 0, 0.2574, 0.25], ["C", "4e", 0, 0.3843, 0.25], ["C", "8f", 0.1183, 0.0817, 0.308], ["C", "8f", 0.1205, 0.1985, 0.3082], ["C", "8f", 0.2219, 0.1921, 0.9691], ["O", "8f", 0.0711, 0.3658, 0.5868], ["O", "8f", 0.1101, 0.4362, 0.2713], ["O", "8f", 0.1184, 0.192, 0.8509], ["O", "8f", 0.2171, 0.392, 0.9579]], "relaxed_in": "r²SCAN+rVV10", "starting_structure": "a measured one from the Crystallography Open Database"}, "ground_state": {"method": "r²SCAN+rVV10", "program": "dft", "energy_above_hull_meV_per_atom": 162, "magnetic_order": "none"}, "notes_on_the_results": {"notes": ["The conduction band comes within 0.02 eV of its bottom at Γ too.", "Electrons, whose edge lies at the zone-boundary point k = (0.5, 0.5, 0): 61 mₑ at 14° from [101], 190 along b and 790 at 4° from [10−1], with a harmonic mean of 130. Their band comes within 0.02 eV of that edge at Γ, where the gap counts as direct. Their density-of-states mass, with all bands and valleys, is 44.3 mₑ. At the edge's own wavevector, the next band lies 0.02 eV higher. Among the states within 0.1 eV of the edge, that vertical distance falls to zero.", "A check of the slopes at some points suggests that the interpolation makes the electrons about 11% too heavy.", "The remaining notes are on the crystal's structure and ground state.", "Its volume ends 6% smaller than in the measured structure from which it began. The calculation leaves out thermal and zero-point expansion."], "on_the_method": {"known_error": "We have no test on bands as narrow as its electrons' and holes', whose masses depend strongly on the functional, and whose real carriers often hop as small polarons."}}, "run_times": {"this_property": ["r²SCAN+rVV10 single point with band energies, 6 runs (46 atoms, 18 k-points): from 17 s (bands at 1 k-point) to 1.8 min (bands at 320 k-points) on 16 vCPUs (AMD EPYC), summing to 5.7 min.", "BoltzTraP2, band interpolation and Boltzmann transport (46 atoms, 12 bands, 355 irreducible k-points): 6 s on 4 vCPUs (Intel Xeon).", "Together these used 92 vCPU-minutes."]}}